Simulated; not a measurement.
{"formula": "LaAu2Ge2", "space_group": "I4/mmm", "property": "relaxed structure and ground state", "method": {"name": "rev-vdW-DF2", "program": "VASP 6.6.1", "in_general": "The crystal is relaxed with density functional theory in VASP, a plane-wave PAW code, using rev-vdW-DF2, a nonlocal van der Waals functional, with spin. DFT starts from a learned potential's guess (PET-MAD or PET-OMat) where that lies near the starting structure, and from the starting structure too where the guess goes far. A few collinear magnetic orders are tried wherever a moment survives, and the relaxation keeps the starting symmetry unless such an order lowers it. All this is at 0 K, for perfectly ordered crystals, without zero-point energy, spin–orbit coupling or a Hubbard U. VASP gives the energies, forces and stresses, and our own optimiser moves the atoms and the cell, with the stress corrected for the finite cutoff."}, "values": {"volume_Å3_per_atom": 20.99, "density_g_per_cm3": 10.73, "formation_energy_eV_per_atom": -0.62, "band_gap_eV": 0.0, "magnetic_order": "none"}, "structure": {"cell": {"a": 4.478, "c": 10.471}, "sites": [["La", "2a", 0, 0, 0], ["Au", "4d", 0, 0.5, 0.25], ["Ge", "4e", 0, 0, 0.382]], "relaxed_in": "rev-vdW-DF2", "starting_structure": "a calculated one from the Alexandria database", "before_relaxation": {"space_group": "I4/mmm", "cell": {"a": 4.516, "c": 10.514}, "sites": [["La", "2a", 0, 0, 0], ["Au", "4d", 0, 0.5, 0.25], ["Ge", "4e", 0, 0, 0.3815]]}}, "notes_on_the_results": {"notes": ["Relaxed LaAu₂Ge₂: space group I4/mmm, 5 atoms in the primitive cell, 20.99 Å³ per atom, 10.73 g/cm³", "Neighbours: La has 8 Ge at 3.40 Å and 8 Au at 3.44 Å [2 more Ge at 4.00 Å]. Au has 4 Ge at 2.63 Å, 4 Au at 3.17 Å and 4 La at 3.44 Å. Ge has 1 Ge at 2.47 Å, 4 Au at 2.63 Å and 4 La at 3.40 Å [1 more La at 4.00 Å].", "Formation energy: −0.620 eV per atom, from double hcp La (space group P6_3/mmc), fcc Au (space group Fm-3m) and Ge (space group Fd-3m).", "Magnetism: no moments. No lower state came from starting with parallel spins.", "Band gap (rev-vdW-DF2): none, so it is a metal. The density of states at the Fermi level, averaged over about 0.1 eV, is 0.31 per eV per atom."]}, "run_times": {"this_calculation": ["The learned potential PET-MAD, first guess at the structure, which DFT may not use (5 atoms): 12 s on 4 vCPUs (Intel Xeon).", "VASP, rev-vdW-DF2 single point, 4 runs (5 atoms): from 31 s (200 k-points, light settings) to 92 s (512 k-points) on 16 vCPUs, summing to 3.4 min.", "The learned potential PET-OMat, finite-difference Hessian to precondition DFT's relaxation, 2 runs (5 atoms): 12 to 14 s each on 4 vCPUs (Intel Xeon).", "VASP, rev-vdW-DF2 relaxation, 2 runs (5 atoms): 98 s (200 k-points, 4 steps) and 3.6 min (512 k-points, 3 steps) on 16 vCPUs.", "VASP, rev-vdW-DF2 single point with band energies (5 atoms, 512 k-points, bands at 128 k-points): 2.2 min on 16 vCPUs (AMD EPYC).", "Together these used 2.9 vCPU-hours."]}}